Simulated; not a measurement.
{"film": "amorphous In–Ga–Zn oxide (In:Ga:Zn = 4:2:3)", "defect": "one H in an oxygen vacancy", "method": "Plane-wave PAW DFT in VASP 6.6.1, with the potentials In_d, Ga_d_GW, Zn, O and H, at 450 eV, in a periodic amorphous cell of about 72 metal atoms, made self-consistent at the one k-point (¼, ¼, ¼). Each run begins with a rough one in PBEsol, which in a charged cell gives a BRMIX warning, as it starts from neutral atoms. Every run is a single point at a structure that r²SCAN relaxed in our DFT code, in a cell that a learned potential had quenched. A defect's structure is a minimum from a search about one site. It needn't be the lowest there, nor its charge the stable one. The cell has one defect for about 100 O, and a uniform background cancels any charge. Its O are matched to the perfect film's by the least movement, which also names any vacant site, and a distance from the defect is from the nearest of that site and its H. r²SCAN and LAK are meta-GGAs, and HSE06 is a screened hybrid. A shift is a core electron's binding energy, as XPS sees it, less its element's mean in the perfect cell. An initial-state shift has no hole, and is that of the depth of r²SCAN's 1s level, for the metals too. A shift with the hole comes from the cost in total energy of taking an electron from one atom's O 1s, In 3d, Ga 2p or Zn 2p shell and out of the cell, while the valence electrons relax, without spin, and the atoms and the other core electrons are held. That cost less the 1s level's depth is set against its mean over eight O, or two atoms of that metal, drawn at random from the perfect cell, and the difference is added to the initial-state shift. A defect's cell is aligned with the perfect one on the levels of the half of the atoms that lie furthest from the defect. The atoms described are any hydroxyl's O, the nearest metal to any H on metal and, where electrons are trapped, the nearby metal or pair of metals whose spheres gain most s electrons in r²SCAN. Beside an H, those must also match the metals that hold the electrons in our DFT code. If that leaves no O or no metal, the most changed one is added, which is that within 4 Å whose 1s level the defect moves most, up or down. In, Ga and Zn count as bonded to O within 2.65, 2.35 and 2.5 Å, and to H within 2.45, 2.2 and 2.25, and H to O within 1.3.", "film's_making": "The film is modelled by 6 cubic, periodic and stoichiometric cells of 168 atoms, with no surface and no hydrogen of their own. A learned potential cooled each from a melt, at 10 K/ps from 1,900 to 700 K, at no pressure. 2 more of this film's cells were dropped for beginning to crystallise. r²SCAN relaxed the cells to zero pressure, though a cube keeps a shear stress of about 1 GPa, and aged them: it put a vacancy (neutral, and +2) or a proton at each O, or a hydride beside each metal atom, relaxed, undid that and relaxed again, and kept any form that was over 0.04 eV lower with no O–O or metal–metal bond. A wider search can still find lower ones. A sputtered or ALD film isn't made so, and its structure may differ.", "known_errors": "An initial-state shift can have the wrong sign beside a defect: in our first 450 or so defects, r²SCAN's hole added 0.4 to 1.0 eV at a hydroxyl, and took 0.3 to 1.0 eV from a metal with trapped electrons, 0.2 ± 0.1 from a hydride's metal and 0.1 ± 0.2 from an O beside a vacancy. Beside a charged defect that was alone, with no free carriers, the shifts would be roughly 0.2 eV higher for each positive charge and lower for each negative one, which can be 100% of them, and that isn't added. The few drawn atoms leave the zero of the shifts with a hole unsure by about 0.04 eV, or 8% of a shift of 0.5 eV. In five defects' cells, a cutoff of 600 eV or four k-points moved r²SCAN's shifts by at most 0.01 eV, or 2% of their mean size. Between gases, such shifts were within about 5% of those of PySCF with all electrons, though each metal had only two or three gases. No larger cell was tried, and no second code has repeated a film.", "lab_check": "Against hydroxyls' measured O 1s shifts in eight crystalline hydroxides and oxyhydroxides, r²SCAN's were 14% (0.16 eV) off on average, mostly too small, which passes our bar of 25%. LAK's and HSE06's were 12% off. In amorphous InGaZnO₄, ZnGa₂O₄ and ZnAl₂O₄, seven separations of O 1s from a metal's line, less the same in that metal's own oxide, were 92% (0.23 eV) off in r²SCAN, which misses that bar, though the sources themselves scatter by 0.1 to 0.3 eV. The shifts of metal–metal bonds in GaSe and InSe had the right sign and were 33% too small, but are too few for a test. No shift at a vacancy or a hydride was checked.", "series": "XPS shifts: single H atoms in oxygen vacancies in amorphous In–Ga–Zn oxide (In:Ga:Zn = 4:2:3)", "cell": {"name": "cell 4, site 132", "atoms_with_no_defect": "In32 Ga16 Zn24 O96", "side_Å": 12.96, "film's_density_g/cm³": 6.04}, "charge": "+1", "hydrogen_is": "H on metal", "metals_about_the_vacant_site_in_the_perfect_film": "In3Zn", "atoms_within_4_Å_of_the_defect_or_described_below,_by_their_numbers_in_this_cell,_xyz_in_Å": "the vacant site: -0.06 0.72 -0.02; H 167: 0.00 0.00 0.00; In 6: 1.74 -0.67 -0.32; In 24: -1.88 -0.22 0.15; Zn 53: -0.14 1.82 -2.18; O 100: 2.23 0.99 0.91; O 92: -2.00 0.99 -1.70; O 121: -2.40 1.70 0.89; In 0: -0.76 2.43 1.98; O 145: -1.61 -0.95 2.14; O 86: 0.37 3.53 0.67; O 91: 1.10 -2.38 -1.30; O 146: -1.94 -1.85 -1.19; O 152: 0.38 0.19 -3.01; Zn 63: 2.19 2.82 0.19; O 118: 1.90 2.57 -1.81; O 83: 2.46 -1.83 1.31; O 114: 0.29 1.16 3.31; In 1: -0.65 -3.38 -0.60; In 31: 2.19 0.05 2.81; In 8: -1.78 -0.62 -3.15; O 144: 3.35 -0.31 -1.63; In 21: -3.10 2.74 -1.08; O 109: -0.55 3.70 -2.47", "atoms": [{"line": "O 1s of atom 92", "is": "the most changed O within 4 Å", "neighbours_(and_how_many_O_each_metal_has)": "Zn at 2.09 Å (4 O), In at 2.16 Å (5 O), In at 2.17 Å (6 O), In at 2.22 Å (5 O)", "from_the_defect_Å": 2.58, "in_the_perfect_film": "In at 2.12 Å (6 O), In at 2.14 Å (5 O), In at 2.20 Å (6 O), Zn at 2.26 Å (5 O)", "moved_from_there_Å": 0.3, "initial-state_shift_in_r²SCAN_eV": 0.08, "of_which_the_change_from_the_perfect_film_eV": 0.46, "shift_with_the_hole_eV": {"r²SCAN": -0.19, "LAK": -0.17, "HSE06": -0.17}}, {"line": "In 3d of atom 6", "is": "the nearest metal to an H on metal", "neighbours": "O at 2.07, 2.11, 2.12 and 2.13 Å; H at 1.89 Å; nearest metal In at 3.25 Å", "from_the_defect_Å": 1.89, "in_the_perfect_film": "O at 2.08, 2.13, 2.14, 2.14 and 2.17 Å; nearest metal In at 3.19 Å", "moved_from_there_Å": 0.19, "initial-state_shift_in_r²SCAN_eV": 0.05, "of_which_the_change_from_the_perfect_film_eV": 0.2, "shift_with_the_hole_eV": {"r²SCAN": -0.08, "LAK": -0.12, "HSE06": -0.07}}], "other_atoms_within_4_Å": {"columns": "the atom (and its neighbours), its distance from the defect in Å, its initial-state shift in r²SCAN, and the change in that from the perfect film, in eV", "rows": ["In 24 (5 O and 1 H, was 6 O) 1.90 -0.08 0.47", "Zn 53 (4 O, was 5 O) 2.43 0.54 0.64", "O 100 (In2Zn2) 2.48 -0.33 0.18", "O 121 (In4) 2.70 0.13 0.30", "In 0 (4 O, was 5 O) 2.73 0.40 0.20", "O 145 (In2Ga) 2.85 -0.25 0.04", "O 86 (In2Zn2) 2.92 -0.07 0.19", "O 91 (In3) 2.93 -0.15 0.01", "O 146 (In3Zn) 2.93 0.36 0.11", "O 152 (In2Zn2) 3.04 -0.35 0.18", "Zn 63 (5 O) 3.08 -0.24 0.06", "O 118 (In2Zn2) 3.24 0.42 0.16", "O 83 (In3Ga) 3.34 -0.18 -0.03", "O 114 (In4) 3.37 0.70 0.11", "In 1 (5 O) 3.49 0.14 0.04", "In 31 (6 O) 3.57 0.15 0.12", "In 8 (6 O) 3.67 -0.18 0.17", "O 144 (In2Ga) 3.74 0.34 0.06", "In 21 (5 O) 3.81 -0.02 0.20", "O 109 (In3Zn) 3.89 0.24 0.16"]}, "initial-state_shifts_in_r²SCAN_of_the_cell's_95_O": {"mean_change_from_the_perfect_film_of_the_13_within_4_Å_eV": 0.15, "greatest_eV": {"here": 0.88, "at_the_same_sites_in_the_perfect_film": 0.89}, "number_over_+0.8_eV": {"here": 1, "at_the_same_sites_in_the_perfect_film": 2}}, "rough_addition_to_the_shifts_beside_the_defect_if_it_were_alone,_with_no_background_or_free_carriers,_as_a_point_charge_in_the_film's_calculated_static_permittivity_eV": 0.2, "mean_seconds_for_one_hole_on_16_vCPUs,_with_the_last_two_starting_from_r²SCAN's_orbitals": {"the start in PBEsol": 226, "r²SCAN": 371, "LAK": 693, "HSE06": 2516}, "run_times": ["r²SCAN ground state, with core levels and field gradients, in VASP, 2 runs (168 atoms): 431 to 614 s each on 16 vCPUs (AMD EPYC, Intel Xeon).", "single points with a core hole in r²SCAN, then LAK, then HSE06, in VASP, 2 runs (168 atoms): 3,553 to 4,065 s each on 16 vCPUs (AMD EPYC, Intel Xeon).", "LAK ground state, with core levels and field gradients, in VASP (168 atoms): 961 s on 16 vCPUs (AMD EPYC).", "HSE06 ground state, with core levels and field gradients, in VASP (168 atoms): 2,983 s on 16 vCPUs (AMD EPYC)."]}